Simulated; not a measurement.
{"step": "cyclo[CH2CH2CHCHCH]* → CpH* + H*", "abbreviations": {"CpH": "cyclopentadiene, C5H6"}, "face": "θ-CuAl₂(101)", "about": "Part of a network of reactions for the thermal atomic layer deposition of CuAl2 on itself. The slab was cut from the crystal at rev-vdW-DF2's lattice (a = 6.044, c = 4.870 Å), and is 6.3 Å thick, with its lowest 42% of atoms held and Al and Cu outermost. In rev-vdW-DF2 its surface energy is 20% above that of the lowest face that was tried, (001), at chemical potentials midway between those of the film's equilibria with its two neighbouring solids. In rev-vdW-DF2's tests of this slab with Cl, CO and an adatom, a finer k-mesh than the energies' moved an energy of adsorption by up to 0.03 eV (2.5%), a wider cell (where the site was the same) by 0.01 eV (1.1%), and more held layers by 0.11 eV (10.4%), where the percentages are of those energies' mean size. By rev-vdW-DF2's static energies this ending would take up more Al even at the film's Al-poor limit, so a lone fragment here binds to a face that would probably be partly covered. The film is taken to be this form of the crystal, though it may grow in another, or be amorphous.", "method": "Plane-wave PAW DFT in our DFT code. rev-vdW-DF2 made the structures and vibrations, from starts that learned potentials proposed, and r²SCAN+rVV10, optB88-vdW and RPBE are single points on those structures. optB88-vdW is close kin to rev-vdW-DF2, so their agreement shows little, and RPBE has no dispersion, so it binds large fragments too weakly. A star marks what is adsorbed. Each fragment is alone in its cell on a clean face, where a film that grows is crowded and rough. Energies are electronic, with no zero-point energy unless they say so. The slab is Al48Cu24, with its lowest 30 atoms held, in a cell of 1.41 nm² by 22.5 Å, with a dipole correction. Its k-mesh is 2×2 shifted for structures and 3×3 shifted for energies, which are extrapolated from a Gaussian smearing of 0.2 eV. Each energy had a search for lower electronic states. rev-vdW-DF2's also tested for a magnet, and the other methods have spin only where it found one. Wavenumbers are with the slab held still, so by the reduced mass the stretch of a bond to one of its atoms is too low, by up to about half where that atom is much the lighter. Reactants and products are each at their lowest found, and apart, from runs that aren't among those timed here. Atoms count as bonded within 1.22 times the sum of their covalent radii plus 0.1 Å, and hollows of different stacking aren't told apart.", "search": "The learned potential PET-MAD began 18 scans and 40 guesses with the bonds half made, and refined the lowest, which it also tried at 24 other places. Another learned potential climbed from 32 copies of the lowest tops. DFT tried 4 of the lowest paths, and a lower one may exist. Moves between sites and conformers are taken to be faster than the step. One calculator jumped between all these structures, which is the likely cause of any warning on its trajectory's energy.", "known_errors": ["Against 15 barriers of small molecules on Ru, Rh, Ir and NiAl, derived from measurements (three are those of functionals that match molecular beams, one of them RPBE), the mean absolute error was 0.41 eV (46% of the mean size) in rev-vdW-DF2, 0.50 (55%) in r²SCAN+rVV10, 0.35 (39%) in optB88-vdW and 0.16 (18%) in RPBE. On average rev-vdW-DF2 put the 7 from the gas 0.56 eV (77%) too low, the 5 splittings on the surface 0.29 eV (31%) too low and the 3 recombinations 0.28 eV (22%) too high. In rev-vdW-DF2, 29 differences between them of over 0.2 eV (0.87 on average) were 58% off, and 86% had the right sign. So rev-vdW-DF2 missed our pass mark (0.2 eV and 25%, with differences under 50% off and 85% right in sign). RPBE met it. Trends between faces are barely tested. No measured case had a halogen, a precursor or a large ligand, or was on Mo or a silicide.", "A random 162 steps were searched again on PET-MAD alone, about three times as hard and from another seed. In rev-vdW-DF2 its top was over 0.1 eV lower (about 14% of a typical barrier) in 24, and that much higher in 11. Only 10 of the lower ones were converged saddles that lead to the products, and those were at most 0.5 eV lower.", "As a test of the program alone, VASP made r²SCAN+rVV10 single points on the same structures for 1099 steps of smaller fragments without spin. Its barriers differed from our DFT code's by a mean 0.004 eV (0.6% of their mean size), and by at most 0.03."], "outcome": "The top is a saddle that was converged on DFT's forces, with a negative curvature along its mode. DFT relaxations from its two sides gave the structures before and after it. Those could stop at 0.05 eV/Å, so either may be a shelf and no true minimum.", "top_above_the_reactants_eV": {"rev-vdW-DF2": 0.86, "r²SCAN+rVV10": 0.81, "optB88-vdW": 0.88, "RPBE": 0.83, "range": "0.07 eV, 8% of their mean size (0.07 eV without RPBE)"}, "reaction_energy_eV": {"rev-vdW-DF2": 0.39, "r²SCAN+rVV10": 0.22, "optB88-vdW": 0.42, "RPBE": 0.53, "range": "0.31 eV, 79% of their mean size (0.20 eV without RPBE)", "signs": "agree"}, "rates": {"about": "By transition-state theory, at kT/h over the highest in free energy of the top and the two sides, with no tunnelling, diffusion or count of equivalent paths. Where two fragments meet, a constant is per site, and is to be multiplied by both coverages. The adsorbate's atoms vibrate harmonically on a rigid slab, with imaginary modes and those under 50 cm⁻¹ raised to that, which understates the entropy of what is loosely bound.", "°C": [200, 300, 400], "forward": {"rev-vdW-DF2_zero_point_change_to_the_top_eV": -0.19, "rev-vdW-DF2_prefactor_over_the_top_at_300_°C_per_s": "1.8e+13", "log10_rate_constant_per_s": {"rev-vdW-DF2": [6.0, 7.3, 8.3], "r²SCAN+rVV10": [6.5, 7.7, 8.6], "optB88-vdW": [5.8, 7.1, 8.1], "RPBE": [6.4, 7.6, 8.6], "range": [0.7, 0.6, 0.5], "range_without_RPBE": [0.7, 0.6, 0.5]}}, "backward": {"rev-vdW-DF2_zero_point_change_to_the_top_eV": -0.04, "rev-vdW-DF2_prefactor_over_the_top_at_300_°C_per_s": "6.9e+13", "log10_rate_constant_per_s": {"rev-vdW-DF2": [9.1, 10.0, 10.6], "r²SCAN+rVV10": [7.8, 8.9, 9.7], "optB88-vdW": [9.2, 10.1, 10.7], "RPBE": [11.0, 11.5, 11.9], "range": [3.2, 2.6, 2.2], "range_without_RPBE": [1.4, 1.2, 1.0]}}}, "in_rev-vdW-DF2": {"apart": {"cyclo[CH2CH2CHCHCH]*": "C to 1 Cu (×2); C to 1 Al", "CpH*": "C to 1 Cu (×2); C to 1 Al (×2)", "H*": "H to 1 Al and 1 Cu"}, "along_the_path": {"before": {"eV_against_the_top_on_the_structures_mesh": -0.77, "parting_C5–H7_Å": 1.12, "bonded": "C to 1 Al"}, "top": {"eV_against_the_top_on_the_structures_mesh": 0.0, "parting_C5–H7_Å": 1.8, "bonded": "H to 1 Cu; C to 1 Al"}, "after": {"eV_against_the_top_on_the_structures_mesh": -0.28, "parting_C5–H7_Å": 2.95, "bonded": "H to 1 Al and 1 Cu; C to 1 Al"}}, "at_the_top": {"bonds_to_the_slab_Å": {"H7–Cu(s)": [1.65], "C11–Al(s)": [2.15]}, "own_bonds_Å": {"C1–C3": 1.4, "C3–C5": 1.41, "C5–C8": 1.51, "C1–C11": 1.44, "C8–C11": 1.53}, "bader_charge_e": -0.64, "bader_charges_e": {"C1": -0.07, "C3": -0.03, "C5": -0.04, "C8": 0.03, "C11": -0.46}, "work_function_eV": {"clean": 4.6, "with_it": 4.04}, "d_band_centre_of_the_bonded_atoms_when_clean_eV": -3.3, "largest_move_of_a_slab_atom_Å": 0.14, "wavenumbers_cm-1": "823i 50 70 93 142 205 256 435 543 642 716 768 773 819 840 857 904 935 955 1029 1052 1077 1099 1222 1244 1289 1324 1385 1421 1431 2866 2983 3029 3096 3103 3122", "structure_Å": "C1 0.00 0.00 2.36; H2 -0.16 -1.08 2.30; C3 -0.99 0.93 2.69; H4 -2.04 0.69 2.86; C5 -0.44 2.22 2.68; H6 -0.93 3.09 3.12; H7 -0.89 3.00 1.12; C8 1.06 2.08 2.62; H9 1.58 2.89 2.08; H10 1.44 2.10 3.66; C11 1.25 0.66 2.08; H12 2.19 0.14 2.30; Cu(s) -0.39 2.51 -0.37; Al(s) 1.20 0.65 -0.07"}}, "run_times": ["a search for a fragment's poses with the learned potential PET-MAD (84 atoms): 735 s on 16 vCPUs (AMD EPYC).", "a search for a step's saddles with the learned potential PET-MAD (84 atoms): 1,812 s on 16 vCPUs (AMD EPYC).", "rev-vdW-DF2 search for a saddle and its ends in our DFT code, with the learned potential PET-MAD choosing the steps, 2 runs (84 atoms): 367 to 708 s each on 16 vCPUs (AMD EPYC, Intel Xeon).", "rev-vdW-DF2 relaxation of a slab in our DFT code (72 atoms): 53 s on 16 vCPUs (Intel Xeon).", "rev-vdW-DF2 single point on a slab in our DFT code, with a search for lower electronic states, 3 runs (72 to 84 atoms): 18 to 276 s each on 16 vCPUs (AMD EPYC, Intel Xeon).", "r²SCAN+rVV10 single point on a slab in our DFT code, with a search for lower electronic states, 2 runs (72 to 84 atoms): 152 to 393 s each on 16 vCPUs (Intel Xeon).", "optB88-vdW single point on a slab in our DFT code, with a search for lower electronic states, 2 runs (72 to 84 atoms): 28 to 46 s each on 16 vCPUs (AMD EPYC).", "RPBE single point on a slab in our DFT code, with a search for lower electronic states, 2 runs (72 to 84 atoms): 21 to 35 s each on 16 vCPUs (AMD EPYC).", "searches for saddles and their ends with a learned potential, and not DFT (84 atoms): 11 s on one shared H100.", "rev-vdW-DF2 force constants of an adsorbate by finite differences in our DFT code, 2 runs (84 atoms): 584 to 1,148 s each on 16 vCPUs (Intel Xeon)."]}